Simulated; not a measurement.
{"formula": "Sr2SF2", "space_group": "P-3m1", "property": "orbital make-up of the electronic states", "method": {"name": "r²SCAN, with Löwdin's projections of the states", "program": "our DFT code", "known_error": "In our tests on 61 crystals, our DFT code and VASP agreed within 0.05 eV on a centre and 1 point on a share nine times in ten, but another choice of orbitals often changes a share by 10 to 60% of itself, and typically moves a centre by 0.1 eV, or by 0.3 for an early metal's d and 0.7 for a metal's p."}, "notes": ["Our DFT code projects the states on free atoms' orbitals, made orthogonal by Löwdin's method, and our own script averages over energy, so counts and shares are approximate.", "A shell's centre is the mean energy of the middle 80% of its filled states, over all its element's atoms, and its marks are the means around their 10% and 90% points. Its count includes its share of the bonds, so a formally empty shell has one too.", "What a shell has below the lowest energy that is counted, as in the 2s bands of N, O and F, is left out, so its count can be short.", "Energies are from the valence-band top, and states are counted down to −12 eV. A shell may have gaps between its marks, so its centre is a mean and needn't be a level. Weight in a distant band can pull a mark far out, and the centre too.", "The shares of the highest filled and the lowest empty state are means over any states that are degenerate with them. Those within 0.3 eV can differ, since a flatter band nearby can outweigh that state.", "The empty d shell of Sr is projected on for the shares, and not for the counts.", "The d shell of Sr is wide enough to take in part of the neighbours' states, so its weight in the filled states can be too high.", "The remaining notes are on the crystal's structure and ground state.", "The gap in r²SCAN is typically 20 to 30% too narrow, by our tests."], "caution": "Some of these results are doubtful; see the notes after them.", "structure": {"cell": {"a": 4.163, "c": 6.891}, "sites": [["Sr", "2d", "1/3", "2/3", 0.2573], ["S", "1a", 0, 0, 0], ["F", "2d", "1/3", "2/3", 0.6189]], "relaxed_in": "r²SCAN", "starting_structure": "a calculated one, made by putting other elements into a structure from the Materials Project or the Crystallography Open Database and relaxing it with the learned potential PET-OMat"}, "values": {"filled_shells": {"S 3p": {"electrons_per_atom": 5.4, "centre_eV": -0.72, "lower_mark_eV": -1.2, "upper_mark_eV": -0.2}, "F 2p": {"electrons_per_atom": 5.8, "centre_eV": -4.24, "lower_mark_eV": -4.7, "upper_mark_eV": -3.8}}, "shares_within_0.3_eV_of_the_valence_band_top_percent": {"S 3p": 84, "Sr 4d": 13, "F 2p": 2, "the rest": 2}, "shares_within_0.3_eV_of_the_conduction_band_bottom_percent": {"Sr 4d": 19, "S 3p": 1, "F 2p": 1, "the rest": 78}, "shares_of_the_highest_filled_state_percent": {"S 3p": 86, "Sr 4d": 10, "F 2p": 3, "the rest": 1}, "shares_of_the_lowest_empty_state_percent": {"Sr 4d": 9, "the rest": 91}}, "ground_state": {"method": "r²SCAN", "program": "our DFT code", "energy_above_hull_meV_per_atom": 27, "magnetic_order": "none"}, "notes_on_the_results": {"notes": ["The rest of the states lies in shells that aren't named, such as most elements' outer s, or in no orbital, as between the atoms. At the conduction-band bottom it is so large that the named shells are a poor description. Most metals' empty p shells aren't projected on, so their neighbours' counts and shares take in part of that weight."]}, "run_times": {"this_property": ["Our DFT code, r²SCAN single point with density of states, 2 runs (5 atoms, 196 k-points, 1,800-point k-mesh for the density of states): 11 to 12 s each on 4 vCPUs (AMD EPYC).", "Of these, the runs added for the analysis of the shells (methods run: r²SCAN) used 44 vCPU-seconds.", "Of these, the runs added for the analysis of the band edges (methods run: r²SCAN) used 48 vCPU-seconds.", "A calculation may also rest on runs that weren't added for it."]}}